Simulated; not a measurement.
{"formula": "Rb2KScBr6", "space_group": "C2/m", "property": "relaxed structure and formation energy", "method": {"name": "r²SCAN+rVV10", "program": "dft"}, "notes": ["A learned potential took the relaxation's first steps, and DFT finished it. No distortion of lower symmetry was looked for, except any that an order of spins or orbitals brings, so the crystal may be unstable against one.", "The hull is built from a list of measured and predicted phases of these elements, in the same method. Most of those were relaxed by a learned potential and then loosely by DFT, which in a few left the potential's cell as it was.", "In our tests the cohesive energies of 22 transition metals missed by 0.4 eV per atom on average, and a compound carries its elements' errors in proportion.", "A label such as Br1 counts that element's sites, in the structure's order.", "The formation energy is relative to bcc Rb, bcc K, hcp Sc (ferromagnetic in r²SCAN+rVV10, unlike the real metal; the moments lower that metal by about 40 meV per Sc atom) and solid Br₂.", "The gap of a halide in r²SCAN+rVV10 is typically 25 to 35% too narrow, by our tests."], "structure": {"cell": {"a": 13.313, "b": 7.736, "c": 8.161, "beta": 123.04}, "sites": [["Rb", "4i", 0.2395, 0, 0.7339], ["K", "2a", 0, 0, 0], ["Sc", "2d", 0, 0.5, 0.5], ["Br", "4i", 0.2776, 0, 0.186], ["Br", "8j", 0.058, 0.2605, 0.335]], "relaxed_in": "r²SCAN+rVV10", "before_relaxation": {"source": "a calculated one from the Open Quantum Materials Database", "space_group": "C2/m", "cell": {"a": 13.863, "b": 8.034, "c": 8.257, "beta": 124.59}, "sites": [["Rb", "4i", 0.2502, 0, 0.7358], ["K", "2a", 0, 0, 0], ["Sc", "2d", 0, 0.5, 0.5], ["Br", "4i", 0.2785, 0, 0.181], ["Br", "8j", 0.0554, 0.2657, 0.3361]]}}, "values": {"formation_energy_eV_per_atom": -1.996, "energy_above_hull_meV_per_atom": 22, "cohesive_energy_eV_per_atom": 3.56, "band_gap_eV": 3.76, "gap_is_direct": true, "least_direct_gap_eV": 3.76, "density_g_per_cm3": 3.46, "volume_Å3_per_atom": 35.23, "magnetic_order": "none", "dimensions_of_bonding": 3, "is_polar": false, "nearest_neighbours_Å": {"Sc–Br": 2.64, "K–Br": 3.14, "Rb–Br": 3.44}, "neighbours": {"Rb": "9 Br at 3.44 to 4.20 Å [3 more Br at 4.77 Å]", "K": "6 Br at 3.14 Å [KBr₆ octahedron, angles 80 to 100°]", "Sc": "6 Br (4 at 2.64 and 2 at 2.66 Å) [ScBr₆ octahedron]", "Br1": "1 Sc at 2.66 Å, 1 K at 3.14 Å and 3 Rb (1 at 3.44 and 2 at 3.95 Å)", "Br2": "1 Sc at 2.64 Å, 1 K at 3.14 Å and 3 Rb (1 at 3.45, 1 at 3.56 and 1 at 4.20 Å)"}, "lowest_mixture_of_other_formulas": [{"formula": "Rb3ScBr6", "space_group": "Pnma", "share_of_atoms": 0.667, "formation_energy_eV_per_atom": -2.027, "structure_is_by_analogy": true}, {"formula": "K3ScBr6", "space_group": "P2_1/c", "share_of_atoms": 0.333, "formation_energy_eV_per_atom": -2.0, "structure_is_by_analogy": true}], "energy_above_that_mixture_meV_per_atom": 22}, "notes_on_the_results": {"notes": ["Another structure of this formula, one from OQMD in space group P2_1/c, lies 9 meV per atom below the crystal. That structure has a formation energy of −2.005 eV per atom and 35.4 Å³ per atom, and is listed with 20 atoms in its primitive cell. On its own mesh of k-points, that structure's gap is 3.8 eV in r²SCAN+rVV10.", "No moments survive from a start with parallel spins.", "The band gap is direct, at the zone-boundary point k = (1, 0, 0). Here k is in the reciprocal axes of the conventional cell."], "on_the_method": {"known_error": "On compounds with a large volume per atom in our tests, it missed measured formation enthalpies by 0.06 eV per atom and volumes by 1.7% on average. Its competing phases and elements may have used any of our builds. Put on one zero, their energies agreed within 0.13 meV per atom in nine of ten, but about one magnetic run in fifty ended in another state."}}, "run_times": {"relaxation_and_ground_state": ["The learned potential PET-MAD, first guess at the structure, which DFT may not use (10 atoms): 20 s on 4 vCPUs (AMD EPYC).", "r²SCAN+rVV10 single point (10 atoms, 3×3×3 k-mesh, spin-polarised): 40 s on 4 vCPUs (Intel Xeon).", "r²SCAN+rVV10 relaxation, 2 runs (10 atoms): 10 s (5×5×5 k-mesh, 2 steps) and 11 s (3×3×3 k-mesh, 6 steps) on 16 vCPUs (Intel Xeon).", "r²SCAN+rVV10 single point with band energies (10 atoms, 3×3×3 k-mesh, bands at 62 k-points): 7 s on 16 vCPUs (Intel Xeon).", "r²SCAN+rVV10 single point with band energies (10 atoms, 3×3×3 k-mesh, bands at 10 k-points): 17 s on 4 vCPUs (Intel Xeon).", "Together these used 13 vCPU-minutes."]}}